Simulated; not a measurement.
{"formula": "GeNb2Te4", "space_group": "P2_1/c", "property": "a calculation that gave no result", "of": {"calculation": "the study of a defect in DD-RSH-CAM", "settings": {"put": "vacancy", "on": "Te"}}, "method": {"name": "the study of a defect in DD-RSH-CAM, for the crystal as relaxed in r²SCAN+rVV10", "program": "dft"}, "caution": "The crystal's structure or ground state is in some doubt; see the notes after the results.", "structure": {"cell": {"a": 6.483, "b": 7.947, "c": 15.053, "beta": 107.4}, "sites": [["Ge", "4e", 0.25, 0.1253, 0.2495], ["Nb", "4e", 0.144, 0.715, 0.7499], ["Nb", "4e", 0.3558, 0.0344, 0.7503], ["Te", "4e", 0.0564, 0.011, 0.3813], ["Te", "4e", 0.1266, 0.5112, 0.3819], ["Te", "4e", 0.3733, 0.7387, 0.1185], ["Te", "4e", 0.4447, 0.241, 0.1182]], "relaxed_in": "r²SCAN+rVV10", "starting_structure": "a calculated one from the Materials Project"}, "ground_state": {"method": "r²SCAN+rVV10", "program": "dft", "energy_above_hull_meV_per_atom": 0, "magnetic_order": "none"}, "notes_on_the_results": {"notes": ["In r²SCAN the crystal has almost no gap, so it has no permittivity from which to take a share of exact exchange.", "The remaining notes are on the crystal's structure and ground state.", "The ground state's band edges weren't searched for again with spin–orbit coupling, so its gap with that may be too wide.", "In r²SCAN+rVV10, a gap as narrow as this crystal's is often half the real one, or less."]}}